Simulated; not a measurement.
{"subject": "A step of wet etching: the Ge–Si bond of Ge(SiH₃)(OH)₂–SiH₃, attacked in water by H₂O₂, as an oxidant, with 4 further water molecules", "context": "The cluster is a free molecule that stands for one site of SiGe, with no lattice to hold it. The etchant is met in peroxide baths. Clusters and etchants are crossed systematically, so this needn't be a workable etch, and one step's rate isn't a film's etch rate.", "cluster_smiles": "[OH][Ge:1]([OH])([SiH3])[SiH3:2]", "etchant_smiles": "[OH:3][OH:4]", "numbered_atoms": "1 is the centre, 2 leaves it, and 3 or an atom like it attacks, and parts from 4. Protons on N, O, S and halogens are free to move, so the names are of the starting forms.", "total_charge": 0, "method": {"search": "A learned potential (OrbMol-v2), with a correction for the solvent that we fitted to DFT, searched at random for the complexes, intermediates and saddles, with protons passing directly or by way of the other molecules. It kept only paths on which the named etchant breaks the named bond, though a water may bind the centre too, and which leave the cluster's other bonds whole. So an attack by another of the molecules, on another bond or on a capping group may be faster. Most of that search ran on a quicker network that we taught to copy the potential, which then refined the lowest. All structures are closed shells, so no path by way of radicals, or of the solid's own electrons and holes, was searched.", "structures_and_vibrations": "B3LYP-D4 in PySCF, in a C-PCM continuum of water with SMD's radii (but at least 2 Å for metals), then converged the lowest candidates, followed each saddle downhill to both its ends by relaxations in short steps, and gave the vibrations, by differences of its forces. Its basis is def2-SVP on H to F, and def2-TZVP on heavier atoms without the main groups' f functions, with diffuse functions on N, chalcogens and halogens. Every structure, vibration and energy here is from DFT or beyond. ", "energies": "Final energies are single points by PySCF, in the def2-TZVPD basis with density fitting, in SMD's continuum of water at 25 °C, with SMD18's radii for Br and I and at least 2 Å for each metal. Elements past Kr have def2's scalar-relativistic core potentials, and there is no other relativity, no spin–orbit coupling and no counterpoise correction. The second continuum is C-PCM, with 1.2 times the van der Waals radii (1.32 Å for H, and at least 2.4 Å for metals) and no surface tensions. The values in a vacuum are on the same structures. There most ions with two or more negative charges don't bind their last electrons, which only the basis holds in. CCSD(T) is a composite estimate of its basis limit in a vacuum, with ωB97M-V's solvation energy added: Hartree–Fock in quadruple zeta, MP2's correlation extrapolated from triple and quadruple zeta (both by PySCF), and Psi4's DLPNO-CCSD(T) less its local MP2 in triple zeta, with its normal cut-offs, but for a tight one on pairs and looser ones on triples. The bases are jun-cc-pV(n+d)Z for H, B to F and Al to Cl, cc-pwCVnZ for the d block, and aug-cc-pwCVnZ less its highest diffuse shell for the heavier p block, with core potentials from Cu on. The d block's outer cores and the heavier p block's d shells are correlated, and other cores are frozen. On 14 small reactions of ours, the local approximation was 0.014 eV (0.6% of their mean size) from canonical CCSD(T) on average, and at most 0.04 eV (3%), and bound every complex a little too weakly.", "charges_and_bond_orders": "Charges, Wiberg's bond orders (both in intrinsic atomic orbitals) and frontier levels are ωB97M-V's in SMD. Atoms are numbered by their lines in that point's own structure, and angles are in degrees.", "free_energies": "A free energy adds to each method's energy the zero-point and thermal terms of a rigid rotor and harmonic oscillator, with Grimme's free-rotor entropy for soft modes, at 1 mol/L. Each state is the lowest arrangement that was found for it, with no symmetry number or entropy of conformers, so values are for one bond. Changes of conformer and of hydrogen bonds, the moves of protons away from an intermediate's centre or within the reactants' and products' complexes, and a metal's uptake of water are all taken to be fast.", "barriers_and_rates": "The barrier is the largest rise in free energy along the path, from the separate reactants, their complex, or any intermediate that is reached before that rise's top. B3LYP-D4, with estimated thermal terms, judges which minima off the path are so reached. But where such a minimum seemed deep enough to raise the barrier, and its way in lay within about 30 kJ/mol of that top, ωB97M-V at 25 °C settles it for all methods. Every method's barrier is along the path that is lowest by ωB97M-V, which needn't be its own lowest. Rates are Eyring's, with no tunnelling or recrossing. The continuum is that of pure water at 25 °C at every temperature, which is a rough stand-in for a hot or concentrated bath, and its own entropy is counted in the energy. Bringing molecules together costs a gas's entropy here, so a barrier from the separate reactants probably grows too fast with temperature, by roughly 15 kJ/mol in 100 K, and these rates give no reliable activation energy."}, "known_errors": "These calculations missed their check against measurements, in every method. On 31 measured rates of molecules in water, ωB97M-V's barriers are 13 kJ/mol (17%) off on average, which is over a hundredfold in rate. It orders 49 of 53 clearly different pairs of molecules' rates rightly, but its differences are about as far off as the measured ones are large. Against 19 etch rates of Si, Ge and their compounds, each taken as one site's barrier, it's 27 kJ/mol (30%) off, and orders only 16 of 21 clear pairs rightly, so it doesn't predict selectivities. Its 22 activation energies are 30 kJ/mol (51%) too low on average. No molecule tested an oxidation, fluoride's attack on Si, or any bond of Si or Ge but Si–O, and nothing tested HfO₂, ZrO₂, a low-k film or any III–V compound but AlN. For bonds of Ge, ωB97M-V rightly makes SiGe slower than Si in TMAH, but with a barrier 40 kJ/mol (46%) too high. That of Ge in H₂O₂ is 57 (83%) too high, which wrongly makes it slower than Si there, though it really etches far faster. In our oxidations by peroxides, ωB97M-V is on average 14 kJ/mol (about 12% of the barrier) above CCSD(T) at 100 highest saddles whose O–O is over 1.7 Å, by up to 49, but on average level with it at 292 shorter ones. So a barrier with a long O–O is probably too high, and its choice between two mechanisms with unlike O–O lengths is unreliable. The products' complex is the lowest oxidised form that was found, which may lie further steps beyond the last saddle. In our own tests, three new searches in place of the one, with an earlier and less thorough way of following them up, moved 102 barriers by 4 kJ/mol (6%) on average, 13 of them by over 10, and by at most 26. Converging and vibrating the structures again in a triple-zeta basis on every atom moved 21 smaller cases' barriers by 1.2 kJ/mol (1.4%) on average, and by at most 4. The forces leave out the grid's response. Adding it, on a finer grid, moved 34 structures' free energies by 0.3 kJ/mol on average (0.4% of a typical barrier), and by at most 3.", "separate_reactants": {"about": "The zero of every level is the cluster alone at 1 mol/L, and the etchant together with its waters at 1 mol/L, each in the continuum.", "cluster": {"centre": "Ge2", "centre's_charge": 0.85, "centre's_neighbours": [{"atoms": "Ge2–Si5", "group": "SiH₃, which leaves", "length_ang": 2.409, "bond_order": 0.93, "charge": 0.41}, {"atoms": "Ge2–O1", "group": "OH", "length_ang": 1.83, "bond_order": 0.74, "charge": -0.89, "hydrogen_bonds_accepted": 0, "angle_from_the_leaving_atom": 109}, {"atoms": "Ge2–O3", "group": "OH", "length_ang": 1.83, "bond_order": 0.74, "charge": -0.89, "hydrogen_bonds_accepted": 0, "angle_from_the_leaving_atom": 110}, {"atoms": "Ge2–Si4", "group": "SiH₃", "length_ang": 2.398, "bond_order": 0.96, "charge": 0.44, "angle_from_the_leaving_atom": 123}], "highest_filled_eV": -9.511, "lowest_empty_eV": 0.824}, "etchant_with_its_waters": {"molecules": "H₂O₂ + 4 H₂O", "highest_filled_eV": -10.653}}, "mechanism": "oxidation in several steps", "lowest_path_found": [{"point": "the reactants' complex", "molecules": "GeSi₂H₈O₂ + H₂O₂ + 4 H₂O", "free_energy_at_25_C_kJ_per_mol": {"ωB97M-V": 16.6, "PBE0-D3(BJ)": 11.2, "r²SCAN-D4": 10.3, "LC-ωPBE-D3(BJ)": 16.9, "ωB97M-V in C-PCM": 12.3}, "energy_without_thermal_terms_by_ωB97M-V_kJ_per_mol": -45.0, "centre": "Ge2", "centre's_charge": 0.83, "centre's_neighbours": [{"atoms": "Ge2–Si5", "group": "SiH₃, which leaves", "length_ang": 2.408, "bond_order": 0.94, "charge": 0.43}, {"atoms": "Ge2–O1", "group": "OH", "length_ang": 1.842, "bond_order": 0.72, "charge": -0.84, "hydrogen_bonds_accepted": 1, "angle_from_the_leaving_atom": 103}, {"atoms": "Ge2–O3", "group": "OH", "length_ang": 1.824, "bond_order": 0.75, "charge": -0.85, "hydrogen_bonds_accepted": 1, "angle_from_the_leaving_atom": 111}, {"atoms": "Ge2–Si4", "group": "SiH₃", "length_ang": 2.404, "bond_order": 0.95, "charge": 0.44, "angle_from_the_leaving_atom": 123}]}, {"point": "saddle 1", "what": "Between the two ends of its descents, Si5–O7 forms, H26 moves from O10 to O1 and H27 moves from O7 to O10.", "unstable_mode_per_cm": "710i", "that_mode_mostly_changes": ["O10–H26", "O1–H26"], "free_energy_at_25_C_kJ_per_mol": {"ωB97M-V": 73.3, "PBE0-D3(BJ)": 63.7, "r²SCAN-D4": 54.8, "LC-ωPBE-D3(BJ)": 76.5, "ωB97M-V in C-PCM": 69.3}, "energy_without_thermal_terms_by_ωB97M-V_kJ_per_mol": 12.6, "note": "By ωB97M-V, with the thermal terms, it lies under a neighbouring minimum, and so is no barrier from that side.", "centre": "Ge2", "centre's_charge": 0.76, "centre's_neighbours": [{"atoms": "Ge2–Si5", "group": "SiH₃(O), which leaves", "length_ang": 2.43, "bond_order": 0.88, "charge": 0.58}, {"atoms": "Ge2–O1", "group": "OH₂", "length_ang": 1.901, "bond_order": 0.63, "charge": -0.75, "hydrogen_bonds_accepted": 0, "angle_from_the_leaving_atom": 105}, {"atoms": "Ge2–O3", "group": "OH", "length_ang": 1.843, "bond_order": 0.74, "charge": -0.84, "hydrogen_bonds_accepted": 1, "angle_from_the_leaving_atom": 109}, {"atoms": "Ge2–Si4", "group": "SiH₃", "length_ang": 2.41, "bond_order": 0.95, "charge": 0.43, "angle_from_the_leaving_atom": 130}], "other_changing_bonds": [{"atoms": "O1–H26", "length_ang": 1.199, "bond_order": 0.43}, {"atoms": "Si5–O7", "length_ang": 1.995, "bond_order": 0.31}, {"atoms": "O7–H27", "length_ang": 1.628, "bond_order": 0.15}, {"atoms": "O10–H26", "length_ang": 1.222, "bond_order": 0.41}]}, {"point": "intermediate 1", "what": "an intermediate with the bond whole", "molecules": "GeSi₂H₁₀O₄ + 4 H₂O", "free_energy_at_25_C_kJ_per_mol": {"ωB97M-V": 74.5, "PBE0-D3(BJ)": 68.5, "r²SCAN-D4": 61.6, "LC-ωPBE-D3(BJ)": 81.4, "ωB97M-V in C-PCM": 71.4}, "energy_without_thermal_terms_by_ωB97M-V_kJ_per_mol": 6.8, "centre": "Ge2", "centre's_charge": 0.74, "centre's_neighbours": [{"atoms": "Ge2–Si5", "group": "SiH₃(O), which leaves", "length_ang": 2.441, "bond_order": 0.86, "charge": 0.61}, {"atoms": "Ge2–O1", "group": "OH₂", "length_ang": 1.945, "bond_order": 0.57, "charge": -0.69, "hydrogen_bonds_accepted": 0, "angle_from_the_leaving_atom": 105}, {"atoms": "Ge2–O3", "group": "OH", "length_ang": 1.837, "bond_order": 0.76, "charge": -0.84, "hydrogen_bonds_accepted": 1, "angle_from_the_leaving_atom": 111}, {"atoms": "Ge2–Si4", "group": "SiH₃", "length_ang": 2.412, "bond_order": 0.95, "charge": 0.44, "angle_from_the_leaving_atom": 131}]}, {"point": "saddle 2", "what": "Between the two ends of its descents, Ge2–O7 forms, Ge2–Si5 breaks, O6–O7 breaks, H26 moves from O10 to O11, H27 moves from O1 to O10 and H29 moves from O11 to O6.", "unstable_mode_per_cm": "412i", "that_mode_mostly_changes": ["O6–O7", "Ge2–O7"], "free_energy_at_25_C_kJ_per_mol": {"ωB97M-V": 92.8, "PBE0-D3(BJ)": 80.3, "r²SCAN-D4": 50.1, "LC-ωPBE-D3(BJ)": 123.0, "ωB97M-V in C-PCM": 94.9}, "energy_without_thermal_terms_by_ωB97M-V_kJ_per_mol": 36.7, "centre": "Ge2", "centre's_charge": 0.65, "centre's_neighbours": [{"atoms": "Ge2–Si5", "group": "SiH₃(O), which leaves", "length_ang": 2.778, "bond_order": 0.37, "charge": 0.84}, {"atoms": "Ge2–O1", "group": "OH₂", "length_ang": 1.998, "bond_order": 0.51, "charge": -0.7, "hydrogen_bonds_accepted": 0, "angle_from_the_leaving_atom": 109}, {"atoms": "Ge2–O3", "group": "OH", "length_ang": 1.854, "bond_order": 0.74, "charge": -0.89, "hydrogen_bonds_accepted": 0, "angle_from_the_leaving_atom": 109}, {"atoms": "Ge2–Si4", "group": "SiH₃", "length_ang": 2.438, "bond_order": 0.95, "charge": 0.38, "angle_from_the_leaving_atom": 137}, {"atoms": "Ge2–O7", "group": "O(O)(Si)", "length_ang": 2.575, "bond_order": 0.19, "charge": -0.57, "hydrogen_bonds_accepted": 1, "angle_from_the_leaving_atom": 37}], "other_changing_bonds": [{"atoms": "O6–O7", "length_ang": 1.641, "bond_order": 0.81}]}, {"point": "the products' complex", "molecules": "GeSi₂H₈O₃ + 5 H₂O", "free_energy_at_25_C_kJ_per_mol": {"ωB97M-V": -442.7, "PBE0-D3(BJ)": -426.2, "r²SCAN-D4": -437.6, "LC-ωPBE-D3(BJ)": -437.9, "ωB97M-V in C-PCM": -445.2}, "energy_without_thermal_terms_by_ωB97M-V_kJ_per_mol": -505.7, "centre": "Ge2", "centre's_charge": 1.3, "centre's_neighbours": [{"atoms": "Ge2–Si5", "group": "SiH₃(O), which leaves", "length_ang": 3.198, "bond_order": 0, "charge": 1.01}, {"atoms": "Ge2–O1", "group": "OH", "length_ang": 1.788, "bond_order": 0.81, "charge": -0.89, "hydrogen_bonds_accepted": 0}, {"atoms": "Ge2–O3", "group": "OH", "length_ang": 1.797, "bond_order": 0.77, "charge": -0.85, "hydrogen_bonds_accepted": 1}, {"atoms": "Ge2–Si4", "group": "SiH₃", "length_ang": 2.386, "bond_order": 0.93, "charge": 0.45}, {"atoms": "Ge2–O7", "group": "O(Si)", "length_ang": 1.82, "bond_order": 0.67, "charge": -0.97, "hydrogen_bonds_accepted": 1}]}], "barrier": {"at_25_C_kJ_per_mol": {"ωB97M-V": 92.8, "PBE0-D3(BJ)": 80.3, "r²SCAN-D4": 61.6, "LC-ωPBE-D3(BJ)": 123.0, "ωB97M-V in C-PCM": 94.9}, "range_over_the_methods_kJ_per_mol": 61.4, "that_range_as_percent_of_ωB97M-V's_barrier": 66, "by_ωB97M-V_it_runs": "from the separate reactants to saddle 2", "its_parts_by_ωB97M-V_kJ_per_mol": {"energy_in_a_vacuum": 19.6, "the_continuum": 17.1, "zero_point_energy": 2.4, "thermal_enthalpy": -0.4, "minus_T_times_entropy": 54.0}, "the_same_rise_by_the_structures'_B3LYP-D4_kJ_per_mol": 70.7}, "rates": [{"celsius": 25, "barrier_by_ωB97M-V_kJ_per_mol": 92.8, "log10_of_the_rate_per_second_with_1_mol_per_L_of_etchant": {"ωB97M-V": -3.5, "PBE0-D3(BJ)": -1.3, "r²SCAN-D4": 2.0, "LC-ωPBE-D3(BJ)": -8.8, "ωB97M-V in C-PCM": -3.8}, "log10_of_the_dilute_rate_constant_from_the_separate_reactants_by_ωB97M-V_L_per_mol_s": -3.5}, {"celsius": 80, "barrier_by_ωB97M-V_kJ_per_mol": 103.2, "log10_of_the_rate_per_second_with_1_mol_per_L_of_etchant": {"ωB97M-V": -2.4, "PBE0-D3(BJ)": -0.6, "r²SCAN-D4": 2.0, "LC-ωPBE-D3(BJ)": -6.9, "ωB97M-V in C-PCM": -2.7}}], "net_reaction": {"about": "That bond's reaction with the neutral reagent, between separate molecules in the continuum with no explicit water, each at 1 mol/L but for water, which is pure. The path's own products may differ from these, as by taking up water. Against eight measured equilibria, ωB97M-V's net reactions are 28 kJ/mol (109%) too favourable for the four in which HF replaces a borate's OH, and 6 (47%) off on average for the rest.", "smiles": "OO + [OH][Ge]([OH])([SiH3])[SiH3] >> O + [OH][Ge]([OH])([SiH3])[O][SiH3]", "free_energy_at_25_C_kJ_per_mol": {"ωB97M-V": -456.6, "PBE0-D3(BJ)": -434.8, "r²SCAN-D4": -448.8, "LC-ωPBE-D3(BJ)": -449.6, "CCSD(T)": -465.3, "ωB97M-V in C-PCM": -457.1}, "energy_without_thermal_terms_by_ωB97M-V_kJ_per_mol": -472.5}, "starts_in_the_search": 8559, "series": ["Ge–SiH₃, with OH or SiH₃ on the centre, in which what changes is the number of SiH₃ groups on the centre", "Ge(SiH₃)–SiH₃, with H or OH on the centre, in which what changes is the number of OH groups on the centre", "Ge(SiH₃)–SiH₃, with OH or F on the centre, in which what changes is the number of F groups on the centre", "M(OH)₂ with two M′H₃ groups, one of which leaves, in which what changes is the elements M and M′", "Ge(SiH₃)(OH)₂–SiH₃ with each etchant"], "structures_ang": {"the separate cluster": ["O -0.869 -1.745 0.795", "Ge -0.064 -0.153 0.389", "O 0.074 0.758 1.970", "Si 2.197 -0.765 -0.128", "Si -1.464 1.079 -1.136", "H -1.830 -1.659 0.901", "H -0.764 1.171 2.234", "H 2.761 -1.532 1.010", "H 2.994 0.466 -0.354", "H 2.204 -1.599 -1.355", "H -0.835 2.392 -1.423", "H -1.609 0.303 -2.392", "H -2.795 1.282 -0.510"], "the reactants' complex": ["O 0.962 0.632 1.880", "Ge 0.481 -1.120 1.581", "O 0.307 -1.261 -0.230", "Si 2.335 -2.567 2.082", "Si -1.657 -1.280 2.676", "O -2.104 -0.391 -1.185", "O -2.727 0.556 -0.295", "O 2.166 0.149 -1.608", "O -1.588 1.085 -3.340", "O -0.731 2.189 0.351", "O 0.552 2.253 -2.114", "H 1.873 0.823 1.601", "H -0.563 -0.924 -0.561", "H 2.674 -2.452 3.522", "H 3.495 -2.159 1.252", "H 1.948 -3.963 1.764", "H -2.573 -2.100 1.847", "H -1.458 -1.933 3.994", "H -2.206 0.083 2.872", "H -1.967 0.139 -2.026", "H 1.217 1.522 -1.994", "H 1.512 -0.420 -1.124", "H 2.423 -0.364 -2.389", "H -2.277 1.745 -3.515", "H -0.819 1.598 -2.985", "H -0.102 1.689 0.924", "H -1.964 1.150 -0.018", "H -0.253 2.303 -0.503", "H 1.044 3.015 -2.454"], "saddle 1": ["O 0.419 0.725 1.229", "Ge -0.339 -0.996 0.948", "O -0.055 -1.247 -0.856", "Si 1.240 -2.478 2.007", "Si -2.717 -0.718 1.360", "O -2.521 -0.110 -1.483", "O -2.752 0.530 -0.195", "O 1.955 0.152 -1.934", "O 2.968 0.847 0.492", "O -0.851 2.328 -0.058", "O 0.446 2.398 -2.385", "H 1.399 0.776 1.016", "H -0.866 -0.935 -1.315", "H 0.784 -3.878 1.819", "H 1.313 -2.169 3.457", "H 2.578 -2.300 1.388", "H -3.596 -1.606 0.542", "H -2.697 -1.597 2.620", "H -3.172 0.539 2.029", "H -3.297 -0.690 -1.584", "H 1.057 1.624 -2.306", "H 1.233 -0.440 -1.582", "H 2.388 -0.337 -2.649", "H 2.783 0.557 -0.435", "H 3.495 0.133 0.883", "H -0.155 1.573 0.605", "H -1.663 1.740 -0.195", "H -0.397 2.405 -0.948", "H 1.022 3.173 -2.472"], "intermediate 1": ["O 0.485 0.737 1.267", "Ge -0.327 -1.002 0.950", "O -0.012 -1.212 -0.848", "Si 1.280 -2.451 2.017", "Si -2.709 -0.681 1.376", "O -2.519 -0.152 -1.438", "O -2.765 0.500 -0.159", "O 2.011 0.184 -1.913", "O 2.955 0.898 0.516", "O -0.868 2.432 -0.048", "O 0.572 2.488 -2.377", "H 1.475 0.805 1.024", "H -0.829 -0.919 -1.310", "H 0.826 -3.854 1.847", "H 1.361 -2.121 3.461", "H 2.608 -2.270 1.379", "H -3.590 -1.624 0.620", "H -2.633 -1.525 2.661", "H -3.168 0.579 2.040", "H -3.291 -0.737 -1.543", "H 1.112 1.664 -2.312", "H 1.287 -0.409 -1.570", "H 2.466 -0.311 -2.610", "H 2.799 0.604 -0.418", "H 3.503 0.206 0.918", "H -0.018 1.493 0.755", "H -1.641 1.819 -0.175", "H -0.413 2.479 -0.927", "H 0.043 2.380 -3.182"], "saddle 2": ["O 1.286 -1.103 -0.712", "Ge 1.484 0.683 0.161", "O 3.325 0.788 -0.034", "Si 1.438 0.044 2.513", "Si 0.305 2.619 -1.445", "O -2.094 2.864 0.011", "O -0.670 2.062 -0.136", "O -1.841 -2.129 1.508", "O 0.575 -3.094 0.777", "O -0.607 -1.152 -2.512", "O -2.180 -0.255 -0.482", "H 1.065 -1.890 -0.105", "H 3.570 1.215 -0.870", "H 1.923 1.211 3.299", "H 0.051 -0.266 2.947", "H 2.310 -1.123 2.814", "H -0.681 3.602 -2.016", "H 1.495 3.448 -1.118", "H 0.597 1.722 -2.593", "H -2.112 3.372 -0.823", "H -1.673 0.572 -0.314", "H -1.988 -1.426 0.830", "H -1.755 -1.650 2.347", "H -0.307 -2.792 1.126", "H 1.121 -3.282 1.556", "H -1.321 -0.885 -1.881", "H 0.599 -1.125 -1.457", "H -0.821 -2.060 -2.777", "H -3.097 0.027 -0.615"], "the products' complex": ["O -1.419 0.797 2.273", "Ge 0.174 0.522 1.510", "O 0.389 -1.228 1.159", "Si 2.016 1.385 2.756", "Si -1.020 2.319 -0.850", "O 1.839 0.076 -1.923", "O 0.064 1.298 -0.132", "O -0.476 -0.978 -2.925", "O 2.734 -1.856 -0.125", "O -1.489 -2.000 -0.643", "O -3.300 -0.530 0.809", "H -2.147 0.328 1.783", "H 1.932 -1.668 0.421", "H 1.778 2.831 2.970", "H 2.093 0.658 4.044", "H 3.231 1.158 1.940", "H -2.330 1.653 -1.053", "H -1.224 3.536 -0.026", "H -0.450 2.697 -2.165", "H 1.306 0.594 -1.282", "H 3.482 -1.567 0.419", "H -0.306 -1.622 -3.629", "H 0.417 -0.647 -2.648", "H -0.293 -1.571 0.522", "H 2.259 -0.617 -1.363", "H -1.151 -1.672 -1.521", "H -1.668 -2.945 -0.760", "H -3.731 0.109 0.221", "H -2.712 -1.060 0.218"]}, "run_times": ["search by a learned potential (OrbMol-v2) plus a model of solvation (29 atoms): 944 s on 32 vCPUs (AMD EPYC).", "convergence of saddles, with the descents to their ends, by B3LYP-D4 in C-PCM water, in PySCF, 2 runs (29 atoms): 759 to 787 s each on 8 vCPUs (AMD EPYC).", "relaxation of the lowest candidates by B3LYP-D4 in C-PCM water, in PySCF, 3 runs (29 atoms): 423 to 849 s each on 8 vCPUs (AMD EPYC).", "vibrations by B3LYP-D4 in C-PCM water, in PySCF, 5 runs (29 atoms): 620 to 740 s each on 32 vCPUs (AMD EPYC, Intel Xeon).", "search by a learned potential (OrbMol-v2) plus a model of solvation, 3 runs (13 to 16 atoms): 35 to 387 s each on 16 vCPUs (AMD EPYC).", "relaxation of the lowest candidates by B3LYP-D4 in C-PCM water, in PySCF, 5 runs (3 to 16 atoms): 17 to 191 s each on 4 vCPUs (AMD EPYC).", "vibrations by B3LYP-D4 in C-PCM water, in PySCF, 2 runs (13 to 14 atoms): 110 to 160 s each on 16 vCPUs (Intel Xeon).", "vibrations by B3LYP-D4 in C-PCM water, in PySCF, 3 runs (3 to 16 atoms): 7 to 370 s each on 4 vCPUs (AMD EPYC).", "search by a learned potential (OrbMol-v2) plus a model of solvation, 2 runs (3 to 4 atoms): 10 to 60 s each on 4 vCPUs (AMD EPYC).", "def2-TZVPD single points in PySCF, in four functionals in SMD water, and in ωB97M-V also in C-PCM and a vacuum, 5 runs (29 atoms): 553 to 1,257 s each on 8 vCPUs (AMD EPYC, Intel Xeon).", "def2-TZVPD single points in PySCF, in four functionals in SMD water, and in ωB97M-V also in C-PCM and a vacuum, 5 runs (3 to 16 atoms): 18 to 203 s each on 4 vCPUs (AMD EPYC)."]}